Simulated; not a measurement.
{"formula": "Ba2PrUO6", "space_group": "I4/m", "property": "effective masses", "method": {"name": "r²SCAN+U without spin–orbit coupling or phonons, as the bare bands' conductivity masses, averaged over each edge's carriers at 300 K", "program": "Our DFT code and BoltzTraP2 26.3.1"}, "notes": ["A carrier's mass is the harmonic mean over directions.", "The distance to the next band is the least at one k-point, among the states within 0.1 eV of the edge.", "The masses are averaged over magnetic domains.", "Real 4f levels, which are left out, can lie within the gap, and then take the place of a band edge.", "The moments are held in their order, which a real crystal may have lost at 300 K. Another order, even of nearly the same energy, can halve or double a heavy mass.", "Values are capped at 50 mₑ. A heavier mass is only rough, and the interpolation's noise can make it far too light.", "These masses can depend strongly on the U, and with the same U two codes differed by a quarter in one of our tests. Real carriers in such a crystal may hop as small polarons, which are left out.", "In reality an actinide's 5f bands are much changed by spin–orbit coupling and by correlation, which are left out, so the figures for any edge that is made of them are only a rough guide.", "The remaining notes are on the crystal's structure and ground state.", "Pr is calculated as trivalent, with its 4f electrons held in the core, so their moment and levels are left out. Its PAW file is pslibrary's, regenerated with an added f projector that was set by agreement with VASP.", "Pr's filled 4f level can really lie above the anions' bands, and narrow the gap greatly.", "The ground state's moments on uranium are the spins alone, without the orbital moments that spin–orbit coupling brings. The real moments on uranium, and their order, may be quite different, or they may vanish.", "The ground state's band edges weren't searched for again with spin–orbit coupling, so its gap with that may be too wide. VASP's runs for spin–orbit coupling didn't start from the ground state's filling of the orbitals, and with a U they may have ended in others.", "In our tests on UO₂, CeO₂ and CeF₃, the gap in r²SCAN+U was about 1 to 3 eV too narrow (against the measured gaps in Chen and Kaltsoyannis, J. Phys. Chem. C 126, 11426, 2022; Lukens et al., Chemical Science, 2023; and Itoh et al., Journal of Luminescence, 2009).", "With spin–orbit coupling a gap in r²SCAN+U is usually too narrow, so it needn't be nearer the real one than the gap without.", "The ground state's values with spin–orbit coupling are our DFT code's without it, plus the changes that VASP finds in r²SCAN+U, since our DFT code can't add it with our PAW files that hold 4f electrons in the core.", "r²SCAN+U can choose the wrong magnetic order, or give one to a crystal that really has none."], "caution": "Some of these results are doubtful; see the notes after them.", "values": {"electron_mass_mₑ": 2.3, "electron_masses_by_direction_mₑ": {"in the ab plane": 2.6, "along c": 1.9}, "electron_density_of_states_mass_mₑ": 5.0, "effective_density_of_conduction_states_at_300_K_per_cm3": 2.8e+20, "distance_to_the_next_conduction_band_of_its_spin_eV": 0.08, "hole_mass_mₑ": "over 50", "hole_masses_by_direction_mₑ": {"in the ab plane": "over 50", "along c": "over 50"}, "hole_density_of_states_mass_mₑ": 34, "effective_density_of_valence_states_at_300_K_per_cm3": 5e+21, "distance_to_the_next_valence_band_of_its_spin_eV": 1.39}, "structure": {"cell": {"a": 6.223, "c": 9.035}, "sites": [["Ba", "4d", 0, 0.5, 0.25], ["Pr", "2a", 0, 0, 0], ["U", "2b", 0, 0, 0.5], ["O", "4e", 0, 0, 0.2615], ["O", "8h", 0.1979, 0.3288, 0]], "relaxed_in": "r²SCAN+U (U = 1 eV on uranium)", "starting_structure": "a calculated one from the Alexandria database"}, "ground_state": {"method": "r²SCAN+U", "program": "our DFT code", "energy_above_hull_meV_per_atom": 0, "magnetic_order_without_4f_moments": "antiferromagnetic", "kind_of_order_is_decided_in_this_method": false}, "notes_on_the_results": {"notes": ["Holes: 2100 mₑ in the ab plane and 3900 along c, with a harmonic mean of 2500. Their density-of-states mass, with all bands and valleys, is 34.0 mₑ. At the edge's own wavevector, the next band of its spin lies 1.59 eV lower. Among the states within 0.1 eV of the edge, that vertical distance falls to about 1.39 eV.", "The magnetic cell is twice as large as the crystal's primitive cell. That folds the bands, so the next band can be the same one, brought from another wavevector.", "The remaining notes are on the crystal's structure and ground state.", "Learned potentials relaxed some other structures of this formula and put them higher, and DFT didn't calculate them, so one may still be lower.", "The magnetic order is undecided, since the lowest states are too close to rank with confidence.", "The gap depends on the order: in r²SCAN+U and on the same k-points, another state, with a net moment of 1.0 μB per formula unit, has a gap that is 0.08 eV narrower."], "on_the_method": {"known_error": "We have no test on magnets or on bands as narrow as its holes', whose masses depend strongly on the functional and the U, and whose real carriers often hop as small polarons."}}, "run_times": {"this_property": ["Our DFT code, r²SCAN+U single point with band energies, 6 runs (20 atoms, 108 k-points, spin-polarised): from 66 s (bands at 1 k-point) to 3.6 min (bands at 320 k-points) on 16 vCPUs (Intel Xeon), summing to 16 min.", "BoltzTraP2, band interpolation and Boltzmann transport (20 atoms, 20 bands, 619 irreducible k-points): 9 s on 4 vCPUs (AMD EPYC).", "Together these used 4.2 vCPU-hours."]}}